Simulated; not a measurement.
{"formula": "BaPdAuGe2", "space_group": "P4/nmm", "property": "relaxed structure and formation energy", "method": {"name": "r²SCAN", "program": "dft", "known_error": "On alloys and other crystals with few anions or none in our tests, it missed measured formation enthalpies by 0.05 eV per atom and volumes by 1.5% on average. Its competing phases and elements may have used any of our builds. Put on one zero, their energies agreed within 0.13 meV per atom in nine of ten, but about one magnetic run in fifty ended in another state."}, "notes": ["A learned potential took the relaxation's first steps, and DFT finished it. No distortion of lower symmetry was looked for, except any that an order of spins or orbitals brings, so the crystal may be unstable against one.", "The values with spin–orbit coupling rest on a further run, with no atom moved. All the others leave it out.", "The hull is built from a list of measured and predicted phases of these elements, in the same method. Most of those were relaxed by a learned potential and then loosely by DFT, which in a few left the potential's cell as it was.", "In our tests the cohesive energies of 22 transition metals missed by 0.4 eV per atom on average, and a compound carries its elements' errors in proportion.", "The states at the Fermi level are averaged over about 0.1 eV.", "A label such as Ge1 counts that element's sites, in the structure's order.", "The formation energy is relative to bcc Ba, fcc Pd (ferromagnetic in r²SCAN, unlike the real metal; the moments lower that metal by about 10 meV per Pd atom), fcc Au and diamond Ge.", "Our list of phases has no other structure of this formula, so none was compared."], "values": {"formation_energy_eV_per_atom": -0.591, "energy_above_hull_meV_per_atom": 37, "cohesive_energy_eV_per_atom": 4.05, "band_gap_eV": 0.0, "states_at_fermi_level_per_eV_per_atom": 0.51, "unenhanced_sommerfeld_coefficient_mJ_per_K2_per_mol_of_atoms": 1.19, "density_g_per_cm3": 8.91, "volume_Å3_per_atom": 21.83, "magnetic_order": "none", "formation_energy_with_spin_orbit_eV_per_atom": -0.594, "band_gap_with_spin_orbit_eV": 0.0, "states_at_fermi_level_with_spin_orbit_per_eV_per_atom": 0.5, "dimensions_of_bonding": 3, "is_polar": false, "nearest_neighbours_Å": {"Pd–Ge": 2.59, "Au–Ge": 2.68, "Ba–Ge": 3.43}, "neighbours": {"Ba": "8 Ge (4 at 3.43 and 4 at 3.47 Å), 4 Au at 3.50 Å and 5 Pd (4 at 3.51 and 1 at 3.77 Å) [1 more Ge at 4.04 Å]", "Pd": "5 Ge (4 at 2.59 and 1 at 2.60 Å) and 5 Ba (4 at 3.51 and 1 at 3.77 Å)", "Au": "4 Ge at 2.68 Å, 4 Au at 3.24 Å and 4 Ba at 3.50 Å", "Ge1": "4 Pd at 2.59 Å, 4 Ge at 3.24 Å and 4 Ba at 3.43 Å", "Ge2": "1 Pd at 2.60 Å, 4 Au at 2.68 Å and 4 Ba at 3.47 Å [1 more Ba at 4.04 Å]"}, "lowest_mixture_of_other_formulas": [{"formula": "BaAu3Ge", "space_group": "P4/nmm", "share_of_atoms": 0.333, "formation_energy_eV_per_atom": -0.582, "structure_is_by_analogy": true}, {"formula": "BaPd2Ge2", "space_group": "Cmcm", "share_of_atoms": 0.333, "formation_energy_eV_per_atom": -0.717, "structure_is_from": "Alexandria"}, {"formula": "BaPdGe3", "space_group": "I4mm", "share_of_atoms": 0.333, "formation_energy_eV_per_atom": -0.585, "structure_is_from": "the Materials Project"}], "energy_above_that_mixture_meV_per_atom": 37}, "structure": {"origin_choice": 2, "cell": {"a": 4.58, "c": 10.406}, "sites": [["Ba", "2c", 0.25, 0.25, 0.2543], ["Pd", "2c", 0.25, 0.25, 0.6163], ["Au", "2a", 0.75, 0.25, 0], ["Ge", "2b", 0.75, 0.25, 0.5], ["Ge", "2c", 0.25, 0.25, 0.866]], "relaxed_in": "r²SCAN", "before_relaxation": {"source": "a calculated one from the Open Quantum Materials Database", "space_group": "P4/nmm", "origin_choice": 2, "cell": {"a": 4.618, "c": 10.508}, "sites": [["Ba", "2c", 0.25, 0.25, 0.2537], ["Pd", "2c", 0.25, 0.25, 0.6168], ["Au", "2a", 0.75, 0.25, 0], ["Ge", "2b", 0.75, 0.25, 0.5], ["Ge", "2c", 0.25, 0.25, 0.8646]]}}, "notes_on_the_results": {"notes": ["No lower state came from starting with parallel spins."]}, "run_times": {"relaxation_and_ground_state": ["The learned potential PET-MAD, first guess at the structure, which DFT may not use (10 atoms): 11 s on 4 vCPUs (AMD EPYC).", "r²SCAN single point, 5 runs (10 atoms): from 12 s (144 k-points, light settings) to 18 s (384 k-points) on 4 vCPUs (AMD EPYC), summing to 74 s.", "r²SCAN relaxation (10 atoms, 192 k-points, 5 steps): 11 s on 16 vCPUs (AMD EPYC).", "r²SCAN single point with band energies (10 atoms, 196 k-points, bands at 121 k-points): 12 s on 16 vCPUs (AMD EPYC).", "r²SCAN single point with density of states (10 atoms, 147 k-points, 1,176-point k-mesh for the density of states): 9 s on 16 vCPUs (AMD EPYC).", "r²SCAN+SOC single point with density of states (10 atoms, 147 k-points, 1,176-point k-mesh for the density of states): 28 s on 16 vCPUs (AMD EPYC).", "Together these used 22 vCPU-minutes."]}}